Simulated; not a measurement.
{"property": "binding of a point defect to a dislocation", "host": "Si", "host_structure": "diamond-cubic", "dislocation": "90° Shockley partial", "burgers_vector": "1/6⟨112⟩, 2.22 Å long", "line": "⟨110⟩", "glide_plane": "{111}", "form": "glide set, with the single-period reconstruction, which in r²SCAN lies 0.06 eV/Å above the lowest form found", "defect": "interstitial C", "series": ["Interstitials at the 90° Shockley partial (single period) in Si, by defect", "Interstitial C at the dislocations of Si, by dislocation", "Interstitial C at the 90° Shockley partial (single period) in diamond-cubic elements, by host"], "definition": "The defect's energy in the perfect crystal less that at its best place found at the core, each over the same cell without it, so that a positive value means attraction. The defect is defined by the atoms added and removed, and may take any shape. The main value has the Fermi level at the middle of each method's own gap, and on each side the charge that HSE06 makes stable there, among those found. The cores' own bands keep their filling.", "cell": "A periodic cell of 576 atoms, 15.4 Å long along the line, has two straight dislocations of opposite sign, joined by a ribbon of intrinsic stacking fault. Each lies 19 Å from the nearest other, and the cell was strained to cancel its mean stress, except along the line. One dislocation takes the defect.", "method": "Plane-wave PAW DFT in our DFT code, at 0 K, with no vibrations or spin–orbit coupling. Every run has a cutoff of 330 eV (the middle of its fade, and below the program's default for many elements) and Gaussian smearing of 0.01 eV. r²SCAN relaxed the structures, at its own lattice. The values in HSE06 and a dielectric-dependent r²SCAN hybrid (8.5% exact exchange, which is 1/ε∞ in r²SCAN) are single points on those. Each supercell's energy follows our DFT code's search for lower electronic states, magnetic ones included. The reference is a perfect supercell of 576 atoms with the same length along the line. Forces are under 0.02 eV/Å, at the k-point (¼, ¼, ¼). Charged cells have Kumagai and Oba's correction, with r²SCAN's static permittivity (a mean of 11.7), and the two cells are aligned by the potential at the atoms farthest from the cores. A charge counts only where our own test finds its carriers bound to the defect, and not spread through the cell or along a core. A carrier that only a hybrid's own relaxation would trap is missed.", "search": "At the core the learned potential PET-MAD made 96 relaxations, from unlike hollows and other places and from random leaps. At each charge of the main search another learned potential relaxed 76 starts. In 128 more in all, the interstitial had changed places with a near atom. DFT relaxed 11 structures: the lowest of those, and at other charges its own lowest. The perfect crystal was searched likewise, with 6 in DFT.", "known_errors": "This kind of calculation missed its small check against measurements. In Si, r²SCAN binds neutral O 44% and neutral B 90% more strongly than measured, and neutral Au 53% more weakly, though measurements average over sites. A weaker check of sites, mostly against images of nitride alloys, passed with 9 of 10: in eight cases in GaN, AlN and diamond (four from one experiment) r²SCAN puts the solute on the observed side of the core, as its size alone would, and in GaN it picks the dislocation that gathers more Al, but not the one that gathers more Mg. Binding energies in other hosts, and the charge levels, are unchecked. In 15 repeats, a cell with 1.8 times the atoms changed r²SCAN's binding by 0.025 eV (3%) on average, and by up to 0.08 eV (20%) for a charged dopant in GaAs. In 5, a longer line changed it by 0.016 eV (1%) on average. In 29 random cases, two searches from different seeds, one twice as wide and neither with exchanges of atoms, gave main values within 0.05 eV in 25. For a vacancy and an interstitial in SiC they differed by 0.6 and 0.7 eV (19 and 66%). In 6 cases the energy at some charge differed by over 0.1 eV, so the other charges and the levels are less sure. On 67 bindings in 14 semiconductors, r²SCAN in VASP differed by 0.024 eV (2%) on average, and at most by 0.18 eV (43%), for Cu in InP. That leaves out five in which VASP ended in another spin state, and those in which it gave no value. In 58 tests of r²SCAN, PBEsol and RPBE on small cells, these settings gave forces within 0.5% of those at 600 eV with the default cores.", "charge": {"at_the_core": 0, "in_the_perfect_crystal": 0}, "binding_energy_eV": {"r²SCAN": 2.16, "HSE06": 2.12, "dielectric-dependent r²SCAN hybrid": 2.22}, "agreement": "All find attraction. They span 0.10 eV, or 5% of their mean size.", "by_charge": {"+1": {"r²SCAN at the core": "leaves holes in a band", "r²SCAN in the perfect crystal": "3 Si at 1.76–1.85 Å, 1.0 μB"}, "0": {"r²SCAN at the core": "3 Si at 1.82–1.84 Å, 0.0 μB", "r²SCAN in the perfect crystal": "3 Si at 1.73–1.81 Å, 0.0 μB", "binding_eV": {"r²SCAN": 2.16, "HSE06": 2.12}}, "−1": {"r²SCAN at the core": "3 Si at 1.80–1.82 Å, 1.0 μB", "r²SCAN in the perfect crystal": "3 Si at 1.76–1.80 Å, 1.0 μB", "binding_eV": {"r²SCAN": 2.38, "HSE06": 2.41}}, "−2": {"r²SCAN at the core": "3 Si at 1.80–1.81 Å, 0.0 μB", "r²SCAN in the perfect crystal": "leaves electrons in a band"}}, "charge_levels": {"about": "Transitions between the charges that count, in eV above the perfect crystal's valence edge, so with no shallow, hydrogen-like ones. HSE06 has only the charges that r²SCAN makes stable, or nearly so, in or near its gap, at the core or in the crystal. The core's are given only within the window in which the clean core stays neutral, as judged by the clean array's bands and by opening a bond to trap two carriers.", "r²SCAN": {"crystal's_gap": 0.77, "in_the_perfect_crystal": {"+1/0": 0.12, "0/−1": 0.69}, "window": [0.08, 0.59], "at_the_core": {"0/−1": 0.47}, "binding_eV_with_the_Fermi_level_at_the_window's_ends": [2.12, 2.28]}, "HSE06": {"crystal's_gap": 1.15, "in_the_perfect_crystal": {"+1/0": 0.32, "0/−1": 1.02}, "window": [0.1, 0.98], "at_the_core": {"0/−1": 0.72, "−1/−2": 0.9}, "binding_eV_with_the_Fermi_level_at_the_window's_ends": [1.89, 2.45]}}, "by_place": {"about": "r²SCAN's binding at each unlike place that it relaxed, with the charge 0 there and in the perfect crystal.", "columns": ["x from the core's middle (Å)", "y", "the clean site's volume (% over the crystal's)", "nearest atoms", "binding (eV)"], "rows": [[0.6, -0.2, -0.3, "3 Si at 1.82–1.84 Å", 2.16], [-2.6, -0.3, -0.6, "3 Si at 1.76–1.81 Å", 2.13], [-0.4, -0.1, -0.4, "3 Si at 1.82–1.85 Å", 2.09], [2.8, -0.2, 0.6, "3 Si at 1.76–1.80 Å", 2.02]]}, "structures_in_r²SCAN": {"about": "Of the main states. Atoms are given in Å from the guest, with z along the line, and at the core y normal to {111}. The crystal's nearest neighbours are 2.36 Å apart. An interstitial's clean site is the six nearest atoms of the clean cell. A Löwdin charge depends on its basis, and suits only a comparison of the two places.", "clean_core": {"period_ang": 3.85, "in_7.70_ang_of_line": {"rings_of_3_4_5_or_7_atoms": {"5": 2, "7": 6}, "atoms_without_their_four_usual_neighbours": {}}, "shortest_and_longest_bonds_ang": {"Si–Si": [2.31, 2.45]}, "least_and_greatest_bond_angle_deg": [97, 134]}, "at_the_core": {"ang_from_the_core's_middle": 0.6, "side": "level with its middle", "clean_site's_Voronoi_volume_percent_over_the_crystal's": -0.3, "electron's_potential_energy_at_the_clean_site_over_the_far_atoms'_eV": -0.07, "nearest_atoms": "3 Si at 1.82–1.84 Å", "host_atoms_that_moved_over_0.3_bonds": 1, "Lowdin_charge_e": -0.78, "moment_added_to_the_cell_muB": 0.0, "guest's_Hirshfeld_moment_muB": 0.39, "atoms": ["C 0.00 0.00 0.00", "Si 0.37 -0.47 -1.72", "Si 1.33 0.57 1.12", "Si -1.76 -0.31 0.47", "Si 1.06 -2.68 -1.31", "Si -2.84 0.57 -1.39", "Si 0.58 -0.34 3.20", "Si 1.24 2.93 0.79", "Si -2.07 -2.65 0.62", "Si -1.61 -0.42 -3.13", "Si 1.85 0.65 -3.08", "Si -2.75 0.58 2.41", "Si 0.03 3.60 -1.18", "Si 3.72 -0.17 0.83", "Si 1.06 -2.60 2.70", "Si -1.08 -3.54 -1.29", "Si -2.33 2.90 -1.27", "Si 2.11 -3.31 0.71"]}, "in_the_perfect_crystal": {"nearest_atoms": "3 Si at 1.73–1.81 Å", "host_atoms_that_moved_over_0.3_bonds": 0, "Lowdin_charge_e": -1.02, "moment_added_to_the_cell_muB": 0.0, "relaxation_volume_from_the_cell's_pressure_ang3": 7.9, "atoms": ["C 0.00 0.00 0.00", "Si -1.41 1.01 0.01", "Si 1.43 1.12 0.01", "Si -0.58 -1.72 0.00", "Si 0.29 -2.60 -1.97", "Si 2.55 0.59 -1.97", "Si 0.29 -2.59 1.98", "Si 2.54 0.60 1.98", "Si -2.20 1.56 -2.07", "Si -2.20 1.56 2.09", "Si 2.50 -1.76 -1.95", "Si 2.50 -1.76 1.96", "Si 1.24 3.57 0.01", "Si -2.95 -2.36 0.01", "Si -0.89 0.63 -3.81", "Si -0.89 0.63 3.83"]}}, "run_times": ["r²SCAN relaxation of the host alone in the dipole's cell, with a search for lower electronic states, in our DFT code (576 atoms): 340 s on 32 vCPUs (AMD EPYC).", "a search of a defect's sites and shapes, with the learned potential PET-MAD, 2 runs (576 atoms): 301 to 558 s each on 16 vCPUs (AMD EPYC, Intel Xeon).", "r²SCAN relaxation of the defect in the dipole's cell, with a search for lower electronic states, in our DFT code, 10 runs (577 atoms): 570 to 2,764 s each on 32 vCPUs (AMD EPYC, Intel Xeon).", "relaxations with a learned potential, and not DFT, 16 runs (577 atoms): 5 to 24 s each on one shared H100.", "r²SCAN relaxation of the defect in the dipole's cell, with a search for lower electronic states, in our DFT code (577 atoms): 53 s on one H100.", "r²SCAN relaxation of the host after the guest has left, in the dipole's cell, with a search for lower electronic states, in our DFT code, 3 runs (576 atoms): 551 to 1,093 s each on 32 vCPUs (Intel Xeon).", "HSE06 single point of the defect in the dipole's cell, with a search for lower electronic states, in our DFT code, 3 runs (577 atoms): 943 to 3,128 s each on 60 vCPUs (AMD EPYC, Intel Xeon).", "HSE06 single point of the host alone in the dipole's cell, with a search for lower electronic states, in our DFT code (576 atoms): 47 s on one H200.", "r²SCAN relaxation of carriers that the clean core traps, in the dipole's cell, with a search for lower electronic states, in our DFT code, 2 runs (576 atoms): 328 to 1,663 s each on 32 vCPUs (AMD EPYC).", "dielectric-dependent r²SCAN hybrid single point of the defect in the dipole's cell, with a search for lower electronic states, in our DFT code (577 atoms): 68 s on one H100.", "dielectric-dependent r²SCAN hybrid single point of the host alone in the dipole's cell, with a search for lower electronic states, in our DFT code (576 atoms): 59 s on one H200.", "r²SCAN relaxation of the host alone in the perfect supercell, with a search for lower electronic states, in our DFT code (576 atoms): 321 s on 32 vCPUs (AMD EPYC).", "r²SCAN relaxation of the defect in the perfect supercell, with a search for lower electronic states, in our DFT code, 6 runs (577 atoms): 381 to 2,068 s each on 32 vCPUs (AMD EPYC).", "HSE06 single point of the defect in the perfect supercell, with a search for lower electronic states, in our DFT code (577 atoms): 52 s on one H100.", "HSE06 single point of the host alone in the perfect supercell, with a search for lower electronic states, in our DFT code (576 atoms): 47 s on one H100.", "HSE06 single point of the defect in the perfect supercell, with a search for lower electronic states, in our DFT code, 2 runs (577 atoms): 48 to 49 s each on one H200.", "dielectric-dependent r²SCAN hybrid single point of the defect in the perfect supercell, with a search for lower electronic states, in our DFT code (577 atoms): 63 s on one H200.", "dielectric-dependent r²SCAN hybrid single point of the host alone in the perfect supercell, with a search for lower electronic states, in our DFT code (576 atoms): 56 s on one H200."]}